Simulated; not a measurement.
{"formula": "Zr3Rh2Pd", "space_group": "P4/mmm", "property": "optical response and colour of a metal", "method": {"name": "r²SCAN", "program": "dft", "known_error": "In our tests on 21 metals, its reflectance near 633 nm missed the measured one by 4 percentage points in the median, but by 19 to 28 in copper, TiN and AuAl₂, and in an earlier test by 38 in VN."}, "notes": ["The spectrum is that of independent particles, without local fields or spin–orbit coupling. The free electrons' damping isn't calculated, but taken as 0.1 eV. The transitions between bands are smeared by 0.1 eV, and their lifetimes, which would smooth peaks and dips, are left out.", "A reflectance is a flat surface's at normal incidence, and the colour is that of its mirror reflection in daylight. They and ε are means over polarisations. The film is free-standing and has that mean ε, and the sunlight is AM1.5G. The sphere is far smaller than the wavelength, and a value for a range is a mean over photon energy. The dip is the lowest clear local minimum from 390 to 750 nm, and its place is only rough.", "The lowest plasmon is taken as the first energy at which ε₁ rises through zero with an ε₂ under 2, or under 5 if that zero is sharp. The strongest peak of energy loss can lie far higher. Over 8 eV ε₁ often grazes zero, so the plasmon can be many eV wide, and another zero could have counted. Its energy hasn't been tested against measurement."], "structure": {"cell": {"a": 3.256, "c": 10.176}, "sites": [["Zr", "1a", 0, 0, 0], ["Zr", "2g", 0, 0, 0.326], ["Rh", "2h", 0.5, 0.5, 0.1607], ["Pd", "1d", 0.5, 0.5, 0.5]], "relaxed_in": "r²SCAN", "starting_structure": "a calculated one from the Alexandria database"}, "values": {"unscreened_plasma_energy_of_free_electrons_eV": 5.62, "least_unscreened_plasma_energy_over_polarisations_eV": 4.36, "polarisation_of_plasmon_and_onset": "across c", "lowest_plasmon_eV": 11.42, "interband_onset_eV": null, "reflectance_percent": {"450 nm": 30, "550 nm": 44, "633 nm": 60, "650 nm": 61}, "permittivity_at_633_nm": {"ε1": -6.7, "ε2": 9.9}, "dip_in_reflectance": {"wavelength_nm": 460, "reflectance_percent": 30}, "interband_ε2": {"0.5 eV": 98, "0.75 eV": 43, "1 eV": 26, "1.25 eV": 18, "1.5 eV": 13, "2 eV": 9.0, "3 eV": 8.5, "5 eV": 12}, "plasmonic_quality_−ε1/ε2_at_633_nm": 0.67, "colour_CIELAB": {"L*": 73, "a*": 9, "b*": 18, "C*": 20}, "sunlight_absorbed_by_an_opaque_piece_percent": 37, "daylight_through_a_10_nm_film_percent": 47, "width_of_hyperbolic_range_eV": 0.0, "absorption_of_a_small_sphere_in_water_um2_per_um3": {"400 to 700 nm": 22, "700 to 1350 nm": 5.2}, "mean_interband_ε2_from_800_to_2500_nm": 33}, "ground_state": {"method": "r²SCAN", "program": "dft", "energy_above_hull_meV_per_atom": 82, "magnetic_order": "none"}, "notes_on_the_results": {"notes": ["The free electrons' plasma energy is 5.62 eV (6.2 across c and 4.4 along c). The plasmon is given for light polarised across c, where the crystal conducts best. That polarisation's ε₁ first rises through zero at 2.38 eV, but with an ε₂ of 7.2 that is too damped to count as a plasmon. The lowest zero that is sharp, or has little loss, is the plasmon at 11.42 eV.", "Up to 8 eV, the mean ε₂ of the transitions between bands has a local peak of 20 at 4.1 eV. For light polarised across c, the ε₂ of the transitions between bands is already over 1 at 0.3 eV, the lowest energy that is looked at, so no onset is given. A clear window, in which it stays under 1 just above the plasmon, is looked for only where the plasmon lies under 5 eV.", "At 633 nm, depending on the polarisation, it reflects 61% across c and 58% along c, a contrast of 3 points.", "Between 0.5 and 5 eV, a small sphere of it in water absorbs with its most prominent peak at 2.25 eV, where its cross-section for each volume is 30 μm² per μm³ and ε is −1.9 + 7.4i. By 5 eV that cross-section has risen further, to 44. The sphere's plasmon needs ε₁ near −3.5 and a small ε₂.", "From 4.17 eV to 4.36 eV, ε₁ is negative for one polarisation and positive for another. But to count as hyperbolic it has to be larger in size than ε₂ in both, and no such range is 0.05 eV wide. Within that stretch it comes nearest at 4.26 eV, where ε is −2.2 + 18i across c and 2.3 + 19i along c."]}, "run_times": {"this_property": ["r²SCAN single point with independent-particle optics (6 atoms, 588 k-points, 147-point k-mesh for the optics, 109 bands, k·p interpolation between the k-points): 42 s on 4 vCPUs (AMD EPYC)."]}}